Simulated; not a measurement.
{"title": "The residual resistivity of Ni3Al (L12) with Al on sites of Ni, 12.0 for each 100 of all its sites, which is 16% of its Ni sites", "composition, at.%": {"Al": 37.0, "Ni": 63.0}, "the perfect crystal": "Ni3Al (L12), Pm-3m (221)", "series": ["The residual resistivity of Ni3Al (L12) with Al on sites of Ni", "The residual resistivity of Ni3Al (L12) with defects, about 12 for each 100 of all the crystal's sites", "The residual resistivity of aluminides with Al on sites of the other element, about 12 for each 100 of all the crystal's sites"], "method": "The Kubo–Greenwood formula, summed by our own script on the levels and velocities of plane-wave PAW DFT in VASP 6.6.1, in PBEsol, r²SCAN and LDA, all on structures that PBEsol relaxed at 400 eV on 2×2×2 k-points. Each method has one self-consistent run on each cell, on 8 other inequivalent k-points, at 400 eV, with a Gaussian smearing of 0.1 eV and the PBE PAW datasets Al and Ni. The moments are collinear and began parallel, but were free to turn over, and no other magnetic order was tried. Each spin's resistivity is fitted alone, and the two are combined in parallel, as if no spin flipped. PBEsol comes first, since r²SCAN tends to overestimate metals' moments. Since weak moments are easily lost, each run's charge first settled without spin, and moments of 0.4 μB on each Ni then had 20 steps of plain mixing, before Pulay's. The atoms' relaxation lacked that care, and may have had smaller moments or none. A periodic cell conducts perfectly by itself, so each one's conductivity, as a mean over directions, was summed with an added scattering rate η of 0.1 to 0.5 eV (a Lorentzian's half width), and fitted to 1/(ρ + aη) + cη. The result is the cells' mean ρ, and the extrapolation is our own. The atoms are at rest, so it leaves out phonons, as well as grain boundaries, surfaces, spin–orbit coupling and localisation beyond the cell.", "structures found by": "Three supercells of different shapes each had 52 Al and 156 Ni sites. In each, 25 random Ni atoms were replaced by Al. Each cell was shaken and relaxed on the learned potential PET-MAD, and PBEsol then relaxed its atoms and its cell. The disorder is frozen in, and wasn't annealed. We didn't calculate whether the crystal would hold so much, or would hold it in this form, so a real film may instead have other defects, clusters or a second phase.", "our tests": "We compared about 680 of our results with about 3 defects for each 100 sites, in PBEsol, with the dilute limit by another method and program, which they needn't match exactly. In hosts with ample carriers, about 530 defects with no spin gave a median of 0.99 times that limit, with four fifths between 0.78 and 1.22 times, and all between 0.3 and 2.5. Another 70 weak scatterers, whose limit is under 5 µΩ·cm, gave 0.8 to 2.3 times, and 34 that were run with spin 0.2 to 1.9. In semimetals and other hosts with few carriers, 46 gave 0.1 to 3.3 times. That leaves out the cases that we call unresolved and ten whose guests lay in another place, and no larger amount was compared. The functionals share these errors, so their spread is no bound on them.", "lab check": "This method narrowly passed its lab check on crystals. r²SCAN (or PBEsol, for three with moments) was off by a factor of 1.32 on average, where our limit for passing is 1.35, against the measured residual resistivities of 21 crystals with 2 to 26% of vacancies or solutes. It gave 0.6 to 1.3 times the measured value, but 3.5 times for one nitride whose perfect crystal is unstable. It put in the right order all ten pairs that differ only in amount, and whose measured values differ by over 20%. None had interstitials or exchanged atoms, and none was of NiAl, TiN, Ru, Mo, Rh or Ir.", "doubts": ["Some of these results are doubtful; see the notes after them."], "results": {"PBEsol": {"the residual resistivity, in µΩ·cm": 143, "the same from each cell alone, µΩ·cm": [146, 153, 130], "the same from η of 0.2 to 0.6 eV, µΩ·cm": 149, "the same for each spin alone, along the starting moments and against them, as a mean over the cells with spin, µΩ·cm": [290, 290], "the same for the perfect crystal, which should give zero, µΩ·cm": 3.1, "the perfect crystal's for each spin alone, µΩ·cm": [5.5, 7.1], "states at the Fermi level, per eV and atom": 0.42, "the perfect crystal's states there": 0.9, "mean and largest size of an atom's moment, μB": [0.0, 0.0], "each cell's net moment and the sum of its atoms' moments' sizes, μB": [[0.0, 0.0], [0.0, 0.0], [0.0, 0.0]]}, "r²SCAN": {"the residual resistivity, in µΩ·cm": 149, "the same from each cell alone, µΩ·cm": [151, 159, 136], "the same from η of 0.2 to 0.6 eV, µΩ·cm": 155, "the same for each spin alone, along the starting moments and against them, as a mean over the cells with spin, µΩ·cm": [300, 300], "the same for the perfect crystal, which should give zero, µΩ·cm": 2.1, "the perfect crystal's for each spin alone, µΩ·cm": [3.9, 4.8], "states at the Fermi level, per eV and atom": 0.4, "the perfect crystal's states there": 0.55, "mean and largest size of an atom's moment, μB": [0.0, 0.0], "each cell's net moment and the sum of its atoms' moments' sizes, μB": [[0.0, 0.0], [0.0, 0.0], [0.0, 0.0]]}, "LDA": {"the residual resistivity, in µΩ·cm": 138, "the same from each cell alone, µΩ·cm": [140, 147, 125], "the same from η of 0.2 to 0.6 eV, µΩ·cm": 145, "the same for each spin alone, along the starting moments and against them, as a mean over the cells with spin, µΩ·cm": [280, 280], "the same for the perfect crystal, which should give zero, µΩ·cm": 4.2, "the perfect crystal's for each spin alone, µΩ·cm": [8.0, 8.7], "states at the Fermi level, per eV and atom": 0.42, "the perfect crystal's states there": 1.2, "mean and largest size of an atom's moment, μB": [0.0, 0.0], "each cell's net moment and the sum of its atoms' moments' sizes, μB": [[0.0, 0.0], [0.0, 0.0], [0.0, 0.0]]}}, "the methods' range, as % of their mean": 8, "the resistivity over the number of defects for each 100 of all the sites, µΩ·cm": {"PBEsol": 12, "r²SCAN": 12, "LDA": 11}, "each element's rough share of the states at the Fermi level within the atoms' spheres, in PBEsol, %": {"Al": 5, "Ni": 95}, "the relaxed cells, in PBEsol": {"density, g/cm³": 6.85, "the perfect crystal's density, g/cm³": 7.77, "swelling over the perfect crystal with as many sites, % by volume (unsure by 0.5 points or more)": 4.9, "the largest principal strain of any cell against the perfect crystal, at equal volumes, % (unsure by up to 2 points)": 1.6, "rms move of the atoms from their sites, Å": 0.14, "shortest and typical distance from an atom of the first element to the nearest of the second, Å": {"Al–Al": [2.51, 2.62], "Al–Ni": [2.32, 2.41], "Ni–Ni": [2.4, 2.48]}}, "the first cell": {"vectors, Å": [[0.0, -10.751, -7.104], [-0.012, -7.167, 10.655], [-14.289, -0.007, 0.011]], "atoms, Å": [["Al", -10.75, -14.26, 0.11], ["Al", -10.74, -14.23, 3.56], ["Al", -10.74, -10.72, -3.42], ["Al", -8.84, -8.95, -3.45], ["Al", -10.57, -10.82, -0.02], ["Al", -10.76, -10.91, 3.45], ["Al", -10.86, -8.92, 5.35], ["Al", -8.98, -8.95, 3.49], ["Al", -10.62, -10.8, 7.0], ["Al", -8.9, -3.6, -1.75], ["Al", -10.65, -7.16, -3.56], ["Al", -10.58, -7.0, -0.03], ["Al", -10.82, -7.08, 3.35], ["Al", -10.79, -5.41, 5.41], ["Al", -10.76, -7.2, 7.39], ["Al", -10.81, -3.58, 0.15], ["Al", -8.87, -3.57, 1.82], ["Al", -10.74, -3.59, 3.6], ["Al", -10.92, -0.15, -0.06], ["Al", -8.9, -11.02, -5.34], ["Al", -8.94, -16.16, 3.45], ["Al", -7.16, -14.39, 0.01], ["Al", -7.07, -14.34, 3.39], ["Al", -7.14, -12.55, 5.33], ["Al", -7.01, -10.89, -3.47], ["Al", -7.15, -10.85, -0.11], ["Al", -7.05, -8.9, 1.67], ["Al", -7.06, -10.77, 3.52], ["Al", -7.09, -10.59, 7.06], ["Al", -7.02, -7.15, -3.45], ["Al", -7.14, -6.99, -0.12], ["Al", -7.26, -7.05, 3.59], ["Al", -5.36, -7.28, 5.48], ["Al", -5.33, -5.34, 3.66], ["Al", -7.33, -7.21, 7.22], ["Al", -6.89, -3.62, 0.03], ["Al", -7.15, -3.52, 3.73], ["Al", -6.97, -7.28, 10.56], ["Al", -3.53, -14.35, -0.01], ["Al", -3.72, -14.2, 3.53], ["Al", -3.6, -10.74, -3.59], ["Al", -3.7, -10.72, -0.09], ["Al", -1.83, -10.76, 1.79], ["Al", -3.74, -10.72, 3.64], ["Al", -3.51, -10.77, 7.15], ["Al", -3.74, -7.16, -3.72], ["Al", -1.9, -7.34, -1.82], ["Al", -3.71, -7.37, 0.02], ["Al", -3.59, -5.43, 1.69], ["Al", -3.53, -7.46, 3.58], ["Al", -1.81, -5.47, 3.6], ["Al", -3.37, -7.12, 7.24], ["Al", -3.66, -3.62, -0.15], ["Al", -1.86, -1.77, 0.15], ["Al", -3.52, -3.38, 3.69], ["Al", -3.78, -17.89, 3.52], ["Al", -1.82, -16.05, 3.53], ["Al", -0.01, -14.17, 0.13], ["Al", -14.22, -14.21, 3.54], ["Al", -0.12, -10.55, -3.56], ["Al", -0.03, -10.84, -0.14], ["Al", -12.46, -8.94, -0.03], ["Al", -14.18, -10.76, 3.66], ["Al", -0.15, -10.74, 6.89], ["Al", -0.06, -8.98, 8.92], ["Al", -12.47, -3.61, -1.76], ["Al", -0.03, -7.33, -3.72], ["Al", -0.11, -5.42, -1.76], ["Al", -12.5, -12.6, 6.88], ["Al", -0.09, -7.2, 0.19], ["Al", -14.18, -7.39, 3.45], ["Al", -14.16, -5.34, 5.38], ["Al", -0.02, -7.16, 7.13], ["Al", -0.06, -3.69, 0.29], ["Al", -0.1, -3.51, 3.45], ["Al", -12.56, -12.49, -3.51], ["Al", -14.1, -10.68, -6.96], ["Ni", -10.69, -12.54, 1.76], ["Ni", -8.94, -14.34, 1.8], ["Ni", -8.92, -12.58, 0.0], ["Ni", -10.61, -12.57, 5.32], ["Ni", -8.84, -14.37, 5.32], ["Ni", -8.84, -12.54, 3.52], ["Ni", -10.68, -8.89, -1.73], ["Ni", -8.9, -10.77, -1.81], ["Ni", -10.65, -8.94, 1.66], ["Ni", -8.84, -10.72, 1.79], ["Ni", -8.82, -8.91, -0.05], ["Ni", -8.95, -10.7, 5.21], ["Ni", -10.74, -9.12, 8.93], ["Ni", -9.02, -9.0, 7.1], ["Ni", -10.72, -5.29, -1.84], ["Ni", -8.9, -7.07, -1.83], ["Ni", -8.84, -12.48, 7.07], ["Ni", -10.73, -5.31, 1.76], ["Ni", -8.85, -7.11, 1.78], ["Ni", -8.89, -5.22, 0.02], ["Ni", -9.13, -7.2, 5.31], ["Ni", -8.99, -5.32, 3.59], ["Ni", -10.76, -16.12, 1.87], ["Ni", -8.96, -7.27, 9.02], ["Ni", -9.04, -5.42, 7.18], ["Ni", -10.77, -1.8, 1.85], ["Ni", -8.91, -1.93, 0.02], ["Ni", -10.72, -12.55, -1.79], ["Ni", -9.01, -14.37, -1.69], ["Ni", -8.92, -12.59, -3.49], ["Ni", -10.57, -9.08, -5.31], ["Ni", -7.15, -12.56, 1.71], ["Ni", -5.35, -14.34, 1.71], ["Ni", -5.35, -12.57, -0.02], ["Ni", -5.51, -14.37, 5.28], ["Ni", -5.43, -12.51, 3.53], ["Ni", -7.11, -8.96, -1.81], ["Ni", -5.36, -10.78, -1.79], ["Ni", -5.39, -8.99, -3.61], ["Ni", -5.44, -10.76, 1.73], ["Ni", -5.45, -8.96, -0.05], ["Ni", -7.23, -8.87, 5.31], ["Ni", -5.41, -10.67, 5.36], ["Ni", -5.47, -8.9, 3.58], ["Ni", -7.14, -9.03, 8.9], ["Ni", -5.31, -3.59, -1.83], ["Ni", -5.32, -8.93, 7.17], ["Ni", -7.1, -5.27, -1.81], ["Ni", -5.34, -7.16, -1.8], ["Ni", -5.4, -12.49, 7.08], ["Ni", -7.09, -5.29, 1.85], ["Ni", -5.36, -7.12, 1.85], ["Ni", -5.28, -5.42, -0.02], ["Ni", -7.19, -5.46, 5.38], ["Ni", -7.15, -16.17, 1.76], ["Ni", -5.34, -7.18, 8.8], ["Ni", -5.34, -5.44, 7.11], ["Ni", -7.06, -1.87, 1.79], ["Ni", -5.21, -3.62, 1.87], ["Ni", -5.31, -1.84, -0.01], ["Ni", -7.14, -12.6, -1.72], ["Ni", -5.33, -3.62, 5.37], ["Ni", -5.34, -12.58, -3.52], ["Ni", -7.24, -9.12, -5.35], ["Ni", -5.38, -10.78, -5.32], ["Ni", -5.42, -16.12, 3.52], ["Ni", -3.62, -12.47, 1.75], ["Ni", -1.81, -14.23, 1.83], ["Ni", -1.82, -12.47, -0.02], ["Ni", -3.65, -12.51, 5.32], ["Ni", -1.86, -14.29, 5.22], ["Ni", -1.84, -12.44, 3.55], ["Ni", -3.66, -8.96, -1.85], ["Ni", -1.83, -10.68, -1.82], ["Ni", -1.89, -8.9, -3.67], ["Ni", -3.66, -9.08, 1.78], ["Ni", -1.84, -9.01, 0.01], ["Ni", -3.53, -8.94, 5.43], ["Ni", -1.86, -10.77, 5.31], ["Ni", -1.76, -9.07, 3.57], ["Ni", -3.52, -8.94, 8.9], ["Ni", -1.7, -3.59, -1.67], ["Ni", -1.74, -8.95, 7.13], ["Ni", -3.57, -5.47, -1.81], ["Ni", -1.77, -5.49, -3.55], ["Ni", -1.89, -7.26, 1.83], ["Ni", -1.84, -5.49, -0.02], ["Ni", -3.54, -5.47, 5.31], ["Ni", -1.67, -7.18, 5.3], ["Ni", -3.57, -16.09, 1.81], ["Ni", -1.7, -7.16, 9.06], ["Ni", -1.68, -5.33, 7.16], ["Ni", -3.61, -1.77, 1.76], ["Ni", -1.95, -3.64, 1.81], ["Ni", -3.55, -12.51, -1.73], ["Ni", -1.7, -3.59, 5.3], ["Ni", -1.8, -12.46, -3.59], ["Ni", -3.64, -8.94, -5.43], ["Ni", -1.83, -10.68, -5.44], ["Ni", -14.27, -12.41, 1.81], ["Ni", -12.5, -14.3, 1.81], ["Ni", -12.49, -12.52, -0.03], ["Ni", -0.05, -12.58, 5.33], ["Ni", -12.44, -14.4, 5.34], ["Ni", -12.5, -12.53, 3.58], ["Ni", -0.01, -8.88, -1.73], ["Ni", -12.5, -10.71, -1.76], ["Ni", -12.46, -8.92, -3.51], ["Ni", -14.28, -9.11, 1.71], ["Ni", -12.45, -10.75, 1.68], ["Ni", -14.23, -8.96, 5.32], ["Ni", -12.44, -10.76, 5.35], ["Ni", -12.39, -9.0, 3.47], ["Ni", -12.55, -9.03, 7.17], ["Ni", -12.54, -7.08, -1.81], ["Ni", -0.06, -5.45, 1.89], ["Ni", -12.49, -7.16, 1.67], ["Ni", -12.58, -5.34, 0.01], ["Ni", -12.49, -7.18, 5.37], ["Ni", -12.53, -5.39, 3.55], ["Ni", -14.28, -16.07, 1.89], ["Ni", -12.63, -7.19, 8.9], ["Ni", -12.53, -5.36, 7.19], ["Ni", -0.04, -1.72, 1.81], ["Ni", -12.55, -3.6, 1.9], ["Ni", -12.6, -1.91, 0.06], ["Ni", -0.04, -12.51, -1.86], ["Ni", -12.53, -14.3, -1.76], ["Ni", -14.29, -8.92, -5.41], ["Ni", -12.47, -10.7, -5.2], ["Ni", -12.45, -16.1, 3.6]]}, "notes_on_the_results": {"doubts": ["Any ferromagnetism of this crystal is weak, depends on the functional, and may not be the real crystal's."]}, "run_times": ["relaxations with the learned potential PET-MAD, and not DFT, 4 runs (208 atoms): 27 to 57 s each on 4 vCPUs (AMD EPYC, Intel Xeon).", "PBEsol test for moments, in VASP, 4 runs (208 atoms): 1,478 to 2,523 s each on 32 vCPUs (AMD EPYC).", "PBEsol relaxation, in VASP, 4 runs (208 atoms): 1,450 to 3,354 s each on 32 vCPUs (AMD EPYC, Intel Xeon).", "r²SCAN single point with optical matrix elements, in VASP, 6 runs (208 atoms): 9,186 to 15,632 s each on 32 vCPUs (AMD EPYC, Intel Xeon).", "PBEsol single point with optical matrix elements, in VASP, 6 runs (208 atoms): 4,346 to 12,230 s each on 32 vCPUs (AMD EPYC, Intel Xeon).", "LDA single point with optical matrix elements, in VASP, 6 runs (208 atoms): 4,674 to 9,950 s each on 32 vCPUs (AMD EPYC, Intel Xeon)."]}